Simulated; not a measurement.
{"formula": "RbMgBO3", "space_group": "P2_13", "property": "Seebeck coefficient against doping and temperature", "of": {"carriers": "electrons"}, "method": {"name": "Boltzmann equation at a constant relaxation time, on r²SCAN's bands with spin–orbit coupling", "program": "The DFT code and BoltzTraP2 26.3.1", "known_error": "In our only tests with gaps over 1 eV in r²SCAN, on three oxides and TiCoSb, whose gaps reach 2.2 eV, it fell short of all 14 measured coefficients, typically by a third."}, "notes": ["BoltzTraP2 interpolated the bands from 67 k-points that symmetry leaves distinct, and misses further points near the edges by about 2 meV.", "Each mass is that of one parabolic band with as many electrons and the same conductivity or Seebeck coefficient.", "While one sign of carrier conducts, the coefficient depends on how the relaxation time changes with energy, and not on its length. The second set of values has scattering in proportion to the density of states, which in doped crystals missed measurements by more, nearly always falling short, and sometimes had the wrong sign.", "The highest power factor is sought among the dopings of 10¹⁷ to 10²¹ per cm³ that give the coefficient the carriers' own sign, and leave the Fermi level within 0.5 eV of the gap.", "Doping only moves the Fermi level in the static crystal's bands, which is crude at 10²¹ per cm³. Phonon drag and polarons are left out, and whether the crystal can be so doped or so heated isn't calculated.", "The remaining notes are on the crystal's structure and ground state.", "The gap in r²SCAN is typically 20 to 30% too narrow, by our tests."], "caution": "Some of these results are doubtful; see the notes after them.", "structure": {"cell": {"a": 6.936}, "sites": [["Rb", "4a", 0.1079, 0.1079, 0.1079], ["Mg", "4a", 0.39, 0.39, 0.39], ["B", "4a", 0.8531, 0.8531, 0.8531], ["O", "12b", 0.0002, 0.347, 0.7797]], "relaxed_in": "r²SCAN", "starting_structure": "a calculated one from the Materials Project"}, "values": {"net_doping_per_cm3": [1e+18, 1e+19, 1e+20, 1e+21], "seebeck_coefficient_microvolt_per_K": {"300 K": [-407, -216, -70, null], "600 K": [-497, -301, -127, null], "900 K": [-550, -354, -169, null]}, "seebeck_coefficient_with_scattering_by_density_of_states_microvolt_per_K": {"300 K": [-357, -173, -45, null], "600 K": [-448, -254, -89, null], "900 K": [-500, -304, -126, null]}, "conductivity_over_relaxation_time_1e18_per_ohm_m_s": {"300 K": [0.054, 0.54, 5.2, null], "600 K": [0.053, 0.53, 5.1, null], "900 K": [0.051, 0.51, 5.0, null]}, "fermi_level_above_the_conduction_band_bottom_eV": {"300 K": [-0.06, 0.01, 0.15, null], "600 K": [-0.17, -0.04, 0.13, null], "900 K": [-0.3, -0.12, 0.1, null]}, "conductivity_mass_in_electron_masses": {"300 K": [0.52, 0.52, 0.54, null], "600 K": [0.53, 0.53, 0.55, null], "900 K": [0.55, 0.55, 0.56, null]}, "seebeck_mass_in_electron_masses": {"300 K": [0.51, 0.51, 0.51, null], "600 K": [0.51, 0.51, 0.52, null], "900 K": [0.52, 0.52, 0.52, null]}, "highest_power_factor_over_relaxation_time_1e10_W_per_m_K2_s": {"300 K": 3.0, "600 K": 8.2, "900 K": 15}, "doping_at_that_power_factor_per_cm3": {"300 K": 3e+19, "600 K": 9e+19, "900 K": 2e+20}, "seebeck_coefficient_at_that_power_factor_microvolt_per_K": {"300 K": -130, "600 K": -132, "900 K": -135}, "gap_of_these_bands_eV": 5.13}, "ground_state": {"method": "r²SCAN", "program": "dft", "energy_above_hull_meV_per_atom": 0, "magnetic_order": "none"}, "notes_on_the_results": {"notes": ["The bands have a gap of 5.13 eV, against a gap of 5.13 eV without spin–orbit coupling.", "Within 0.3 eV of their bottom, the conduction bands have minima at Γ (one valley).", "A null Seebeck coefficient at one doping is where the Fermi level would lie over 0.5 eV beyond the gap, which wasn't calculated."]}, "run_times": {"this_property": ["r²SCAN+SOC single point with band energies, 3 runs (24 atoms, 32 k-points): from 25 s (bands at 11 k-points) to 79 s (bands at 68 k-points) on 16 vCPUs (Intel Xeon), summing to 2.2 min.", "BoltzTraP2, band interpolation and Boltzmann transport (24 atoms, 38 bands, 67 irreducible k-points): 5 s on 4 vCPUs (AMD EPYC).", "BoltzTraP2, band interpolation and search for valleys (24 atoms, 38 bands, 67 irreducible k-points): 1 s on 4 vCPUs (AMD EPYC).", "Together these used 35 vCPU-minutes."]}}